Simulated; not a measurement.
{"formula": "Cs8I4Br3", "space_group": "C2/m", "property": "relaxed structure and formation energy", "method": {"name": "r²SCAN+rVV10", "program": "dft"}, "notes": ["A learned potential took the relaxation's first steps, and DFT finished it. No distortion of lower symmetry was looked for, except any that an order of spins or orbitals brings, so the crystal may be unstable against one.", "The values with spin–orbit coupling rest on a further run, with no atom moved and the spins started along c. All the others leave it out.", "A label such as Cs1 counts that element's sites, in the structure's order.", "The formation energy is relative to bcc Cs, solid I₂ and solid Br₂.", "Our list of phases has no other structure of this formula, so none was compared.", "Its gap is called direct or indirect in the zone of the magnetic cell, which is twice as large as the crystal's primitive cell and folds its bands.", "r²SCAN+rVV10 can choose the wrong magnetic order, or give one to a crystal that really has none."], "values": {"formation_energy_eV_per_atom": -1.724, "energy_above_hull_meV_per_atom": 61, "cohesive_energy_eV_per_atom": 2.82, "band_gap_eV": 0.6, "gap_is_direct": false, "least_direct_gap_eV": 0.77, "density_g_per_cm3": 3.59, "volume_Å3_per_atom": 55.85, "magnetic_order": "antiferromagnetic", "kind_of_order_is_decided_in_this_method": true, "net_moment_μB_per_formula_unit": 0.0, "formation_energy_with_spin_orbit_eV_per_atom": -1.716, "band_gap_with_spin_orbit_eV": 0.6, "dimensions_of_bonding": 3, "is_polar": false, "nearest_neighbours_Å": {"Cs–Br": 3.65, "Cs–I": 3.74}, "neighbours": {"Cs1": "2 Br at 3.74 Å and 3 I (2 at 3.74 and 1 at 3.81 Å) [CsBr₂I₃ square pyramid]", "Cs2": "3 Br (1 at 3.65 and 2 at 3.74 Å) and 3 I (2 at 3.74 and 1 at 3.83 Å) [CsBr₃I₃ octahedron]", "Cs3": "3 Br (1 at 3.66 and 2 at 3.74 Å) and 2 I at 3.81 and 3.83 Å [CsBr₃I₂ square pyramid]", "Cs4": "1 Br at 3.65 Å and 4 I (2 at 3.74, 1 at 3.82 and 1 at 3.84 Å) [CsBrI₄ square pyramid]", "I1 and I2": "6 Cs at 3.81 to 3.84 Å", "I3": "6 Cs at 3.74 Å", "Br1": "6 Cs (4 at 3.65 and 2 at 3.66 Å)", "Br2": "6 Cs at 3.74 Å"}, "lowest_mixture_of_other_formulas": [{"formula": "CsI", "space_group": "Pm-3m", "share_of_atoms": 0.533, "formation_energy_eV_per_atom": -1.802, "structure_is_from": "the Materials Project"}, {"formula": "CsBr", "space_group": "Pm-3m", "share_of_atoms": 0.4, "formation_energy_eV_per_atom": -2.06, "structure_is_from": "the Materials Project"}, {"formula": "Cs", "share_of_atoms": 0.067}], "energy_above_that_mixture_meV_per_atom": 61}, "structure": {"cell": {"a": 14.968, "b": 14.963, "c": 10.598, "beta": 135.09}, "sites": [["Cs", "4g", 0, 0.2549, 0], ["Cs", "4h", 0, 0.244, 0.5], ["Cs", "4i", 0.2487, 0, 0.509], ["Cs", "4i", 0.2486, 0, 0.9873], ["I", "2a", 0, 0, 0], ["I", "2d", 0, 0.5, 0.5], ["I", "4e", 0.25, 0.25, 0], ["Br", "2c", 0, 0, 0.5], ["Br", "4f", 0.25, 0.25, 0.5]], "relaxed_in": "r²SCAN+rVV10", "before_relaxation": {"source": "a calculated one from the Alexandria database", "space_group": "C2/m", "cell": {"a": 15.308, "b": 15.313, "c": 10.804, "beta": 134.88}, "sites": [["Cs", "4g", 0, 0.2522, 0], ["Cs", "4h", 0, 0.2447, 0.5], ["Cs", "4i", 0.2471, 0, 0.5046], ["Cs", "4i", 0.2472, 0, 0.9885], ["I", "2a", 0, 0, 0], ["I", "2d", 0, 0.5, 0.5], ["I", "4e", 0.25, 0.25, 0], ["Br", "2c", 0, 0, 0.5], ["Br", "4f", 0.25, 0.25, 0.5]]}}, "notes_on_the_results": {"notes": ["The hull is built from a list of measured and predicted phases of these elements, in the same method. Most of those were relaxed by a learned potential and then loosely by DFT, which in a few left the potential's cell as it was. Unlike the crystal, the competing phases and elements weren't searched for opposed orders of spins that no one atom holds, which could lower some of them.", "Each spin is spread over several atoms or lies between them. The spin density's absolute value adds up to 0.97 μB per formula unit, and the moments within atomic spheres, without their signs, to 0.12. The state that counts as parallel spins has a net moment of 1.00 μB per formula unit."], "on_the_method": {"known_error": "On compounds with a large volume per atom in our tests, it missed measured formation enthalpies by 0.06 eV per atom and volumes by 1.7% on average. Its competing phases and elements may have used any of our builds. Put on one zero, their energies agreed within 0.13 meV per atom in nine of ten, but about one magnetic run in fifty ended in another state."}}, "run_times": {"relaxation_and_ground_state": ["The learned potential PET-MAD, first guess at the structure, which DFT may not use (15 atoms): 9 s on 4 vCPUs (Intel Xeon).", "r²SCAN+rVV10 single point, 15 runs: from 6 s (15 atoms, 3×3×3 k-mesh, light settings) to 21 s (15 atoms, 3×3×3 k-mesh, spin-polarised, light settings) on 16 vCPUs (Intel Xeon), summing to 3.6 min.", "r²SCAN+rVV10 relaxation, 6 runs (15 atoms): from 22 s (48 k-points, spin-polarised, 2 steps) to 52 s (5×5×5 k-mesh, 4 steps) on 16 vCPUs (Intel Xeon), summing to 3.0 min.", "r²SCAN+rVV10 single point, 18 runs (spin-polarised): from 11 s (15 atoms, 2×2×2 k-mesh, light settings) to 4.8 min (30 atoms, 30 k-points) on 4 vCPUs (Intel Xeon), summing to 17 min.", "r²SCAN+rVV10 single point, 6 runs (30 atoms, spin-polarised): from 24 s to 1.8 min (both of those: 24 k-points) on 16 vCPUs (Intel Xeon), summing to 6.5 min.", "r²SCAN+rVV10 relaxation (30 atoms, 30 k-points, spin-polarised, 2 steps): 2.0 min on 16 vCPUs (Intel Xeon).", "r²SCAN+rVV10 single point with band energies, 3 runs (30 atoms, 30 k-points, spin-polarised): from 2.4 min (bands at 54 k-points) to 3.5 min (bands at 42 k-points) on 16 vCPUs (Intel Xeon), summing to 9.2 min.", "r²SCAN+rVV10 single point with band energies (30 atoms, 8 k-points, bands at 10 k-points, spin-polarised): 3.4 min on 4 vCPUs (Intel Xeon).", "r²SCAN+rVV10+SOC single point with band energies (30 atoms, 8 k-points, bands at 10 k-points): 28 min on 16 vCPUs (Intel Xeon).", "Together these used 15 vCPU-hours."]}}